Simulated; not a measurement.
{"formula": "La6FeGe2S14", "space_group": "P3", "property": "relaxed structure and formation energy", "method": {"name": "r²SCAN", "program": "dft", "known_error": "On compounds other than oxides and halides in our tests, it missed measured formation enthalpies by 0.06 eV per atom and volumes by 1.6% on average. Its competing phases and elements may have used any of our builds. Put on one zero, their energies agreed within 0.13 meV per atom in nine of ten, but about one magnetic run in fifty ended in another state."}, "notes": ["A learned potential took the relaxation's first steps, and DFT finished it. No distortion of lower symmetry was looked for, except any that an order of spins or orbitals brings, so the crystal may be unstable against one.", "The hull is built from a list of measured and predicted phases of these elements, in the same method. Most of those were relaxed by a learned potential and then loosely by DFT, which in a few left the potential's cell as it was.", "In our tests the cohesive energies of 22 transition metals missed by 0.4 eV per atom on average, and a compound carries its elements' errors in proportion.", "A label such as La1 counts that element's sites, in the structure's order.", "Our list of phases has no other structure of this formula, so none was compared.", "r²SCAN can choose the wrong magnetic order, or give one to a crystal that really has none."], "caution": "Some of these results are doubtful; see the notes after them.", "values": {"formation_energy_eV_per_atom": -1.851, "energy_above_hull_meV_per_atom": 0, "cohesive_energy_eV_per_atom": 5.21, "band_gap_eV": 0.82, "gap_is_direct": false, "least_direct_gap_eV": 0.97, "density_g_per_cm3": 4.53, "volume_Å3_per_atom": 23.64, "magnetic_order": "ferromagnetic", "kind_of_order_is_decided_in_this_method": false, "net_moment_μB_per_formula_unit": 4.0, "dimensions_of_bonding": 3, "is_polar": true, "nearest_neighbours_Å": {"Ge–S": 2.18, "Fe–S": 2.58, "La–S": 2.85}, "neighbours": {"La1 and La2": "8 S at 2.85 to 3.27 Å", "Fe": "6 S (3 at 2.58 and 3 at 2.59 Å) [FeS₆ octahedron, angles 85 to 94°]", "Ge1 and Ge2": "4 S at 2.18 to 2.23 Å [GeS₄ tetrahedron, angles 106 to 113°]", "S1, S2, S4 and S6": "1 Ge at 2.18 to 2.23 Å and 3 La at 2.94 to 3.10 Å", "S3 and S5": "1 Fe at 2.58 to 2.59 Å and 4 La at 2.85 to 3.27 Å"}, "shortest_distances_of_other_pairs_Å": {"La–Fe": 3.52, "La–Ge": 3.74}, "lowest_mixture_of_other_formulas": [{"formula": "La2GeS5", "space_group": "P2_1/c", "share_of_atoms": 0.696, "formation_energy_eV_per_atom": -1.771, "structure_is_from": "the Materials Project"}, {"formula": "La2S3", "space_group": "Pnma", "share_of_atoms": 0.217, "formation_energy_eV_per_atom": -2.517, "structure_is_from": "the Materials Project"}, {"formula": "FeS", "space_group": "P4/nmm", "share_of_atoms": 0.087, "formation_energy_eV_per_atom": -0.55, "structure_is_from": "the Materials Project"}], "energy_above_that_mixture_meV_per_atom": -24}, "measured": ["Measured on La6FeGe2S14 (hexagonal, P63): density 4.59 g/cm³ (calculated from X-ray cell).", "Measured on La6FeGe2S14 (hexagonal, P63): density 4.59 g/cm³ (from X-ray cell)."], "structure": {"cell": {"a": 10.355, "c": 5.854}, "sites": [["La", "3d", 0.1264, 0.3551, 0], ["La", "3d", 0.356, 0.2306, 0.4972], ["Fe", "1a", 0, 0, 0.7313], ["Ge", "1b", "1/3", "2/3", 0.585], ["Ge", "1c", "2/3", "1/3", 0.0785], ["S", "1b", "1/3", "2/3", 0.2126], ["S", "1c", "2/3", "1/3", 0.7066], ["S", "3d", 0.0837, 0.2403, 0.4973], ["S", "3d", 0.1075, 0.5853, 0.732], ["S", "3d", 0.2403, 0.1541, 0.9681], ["S", "3d", 0.5207, 0.1079, 0.2267]], "relaxed_in": "r²SCAN", "before_relaxation": {"source": "a guess, made by putting other elements into another crystal's structure, and relaxing or resizing it with learned potentials", "space_group": "P3", "cell": {"a": 10.31, "c": 5.876}, "sites": [["La", "3d", 0.1254, 0.354, 0], ["La", "3d", 0.3557, 0.2312, 0.5055], ["Fe", "1a", 0, 0, 0.7383], ["Ge", "1b", "1/3", "2/3", 0.5846], ["Ge", "1c", "2/3", "1/3", 0.0846], ["S", "1b", "1/3", "2/3", 0.2137], ["S", "1c", "2/3", "1/3", 0.7137], ["S", "3d", 0.08, 0.2318, 0.512], ["S", "3d", 0.1069, 0.5848, 0.7322], ["S", "3d", 0.2322, 0.1494, 0.967], ["S", "3d", 0.5186, 0.1069, 0.2309]]}}, "notes_on_the_results": {"notes": ["Another state ties with parallel spins, which are shown by convention.", "The lowest orders that were compared lie within 1 meV per magnetic atom of each other, so in this method the crystal would order only below about 10 K, if at all, unless other pairs of spins couple more strongly.", "Through its 8 S, each La shares faces with 2 La and 1 Fe, edges with 4 La and 1 Ge, and corners with 6 La, 1 Fe and 2 Ge. Through its 6 S, Fe shares faces with 6 La, and corners with 6 La. Through its 4 S, each Ge shares edges with 3 La, and corners with 6 La.", "The formation energy is relative to double hcp La, ferromagnetic bcc Fe, diamond Ge and orthorhombic S₈.", "The relaxed crystal is itself among the listed phases, one built by analogy with a form of Ho₆MnGe₂S₁₄.", "The magnetic order is undecided, since the lowest states are too close to rank with confidence.", "A distortion to a lower symmetry strains the crystal by up to 0.5% and shifts atoms by up to 0.04 Å, which is averaged out in the structure that is given. Before that averaging, Fe has 6 S at 2.55 to 2.64 Å.", "The band gap is indirect, from M to L. Both edges of the gap belong to the minority spin. The least direct gap within one spin lies at M.", "Without a U, the gap in r²SCAN of a compound with moments on an open d shell can be several times too narrow."]}, "run_times": {"relaxation_and_ground_state": ["The learned potential PET-OMat, first guess at the structure, which DFT may not use (23 atoms): 17 s on 4 vCPUs (AMD EPYC).", "r²SCAN single point (23 atoms, 24 k-points, spin-polarised): 1.8 min on 4 vCPUs (AMD EPYC).", "r²SCAN single point, 5 runs (spin-polarised): from 24 s (23 atoms, 36 k-points, light settings) to 2.4 min (23 atoms, 225 k-points) on 16 vCPUs (AMD EPYC), summing to 6.2 min.", "r²SCAN relaxation (23 atoms, 112 k-points, spin-polarised, 9 steps): 9.2 min on 16 vCPUs (AMD EPYC).", "r²SCAN single point, 17 runs: from 19 s (23 atoms, 36 k-points, spin-polarised, light settings) to 4.2 min (46 atoms, 48 k-points, spin-polarised) on 16 vCPUs (AMD EPYC), summing to 22 min.", "r²SCAN relaxation, 3 runs (spin-polarised): from 92 s (23 atoms, 45 k-points, 5 steps) to 3.2 min (23 atoms, 45 k-points, 7 steps) on 16 vCPUs (AMD EPYC), summing to 7.0 min.", "r²SCAN single point with band energies, 2 runs (23 atoms, 96 k-points, spin-polarised): 2.8 min (bands at 90 k-points) and 4.2 min (bands at 173 k-points) on 16 vCPUs (AMD EPYC).", "Together these used 14 vCPU-hours."]}}